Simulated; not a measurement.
{"formula": "K3MgBr5", "space_group": "I4/mcm", "property": "spin–orbit splittings at the band edges", "method": {"name": "r²SCAN with spin–orbit coupling", "program": "dft", "known_error": "In our tests on 11 semiconductors with no atom heavier than tellurium, r²SCAN's split-off energies were typically 5% under the measured ones (in Carrier and Wei, arXiv:cond-mat/0403409), while its gaps are usually too narrow, and its spin splittings have had only one test against measurement (Sakano et al., arXiv:1205.3005)."}, "notes": ["The bands, and so the gap, were made self-consistent with spin–orbit coupling, with no atom moved.", "The crystal has an inversion, which with time reversal keeps every level twofold, so no band's spins are split.", "Coordinates of k are in the reciprocal axes of the conventional cell.", "The remaining notes are on the crystal's structure and ground state.", "The gap of a halide in r²SCAN+rVV10 is typically 25 to 35% too narrow, by our tests."], "values": {"r²SCAN_gap_without_the_coupling_eV": 4.33, "r²SCAN_gap_with_the_coupling_eV": 4.28, "valence_top_at": "near k = (0.01, 0, 1)", "conduction_bottom_at": "Γ", "valence_spin_splitting_meV": 0, "valence_spin_splitting_coefficient_α_eV_Å": 0, "conduction_spin_splitting_meV": 0, "conduction_spin_splitting_coefficient_α_eV_Å": 0}, "structure": {"cell": {"a": 8.71, "c": 15.048}, "sites": [["K", "4a", 0, 0, 0.25], ["K", "8h", 0.1553, 0.6553, 0], ["Mg", "4b", 0, 0.5, 0.25], ["Br", "4c", 0, 0, 0], ["Br", "16l", 0.156, 0.656, 0.3527]], "relaxed_in": "r²SCAN+rVV10", "starting_structure": "a calculated one from the Alexandria database"}, "ground_state": {"method": "r²SCAN+rVV10", "program": "dft", "energy_above_hull_meV_per_atom": 33, "magnetic_order": "none"}, "notes_on_the_results": {"notes": ["Without the coupling, neither edge is a threefold level that lies clear of the other bands, so no split-off energy is given."]}, "run_times": {"this_property": ["r²SCAN single point, 2 runs (18 atoms): 8 s (16 k-points) and 28 s (75 k-points) on 4 vCPUs (Intel Xeon).", "r²SCAN single point with band energies (18 atoms, 16 k-points, bands at 37 k-points): 8 s on 16 vCPUs (Intel Xeon).", "r²SCAN single point with band energies, 2 runs (18 atoms, 16 k-points): 16 s (bands at 6 k-points) and 18 s (bands at 12 k-points) on 4 vCPUs (Intel Xeon).", "r²SCAN+SOC single point with band energies (18 atoms, 16 k-points, with a search for the band edges over many further k-points): 28 s on 16 vCPUs (Intel Xeon).", "Together these used 14 vCPU-minutes."]}}